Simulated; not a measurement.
{"material": "amorphous Ga₂Ge₂O₇ on monolayer WSe₂", "family": "amorphous insulators on monolayer channels", "design": {"channel": "WSe2", "host": "Ga", "guest": "Ge", "share": 0.5, "nitrogen": 0}, "what": "one cell of amorphous Ga₂Ge₂O₇", "formula": "Ga22Ge22O77", "method": "Quenched from the melt with the learned potential PET-MAD, which also gave the vibrations, and relaxed with its cell in r²SCAN (our DFT code). The gap with vibrations is from one snapshot, so its difference from the gap at rest is noisy. A gap is at Γ. It passes over one filled level for every 20 anions, and up to as many empty ones that are spread over fewer than ten atoms. The optical permittivity is from r²SCAN in VASP.", "check_against_measurements": {"summary": "This method failed its check, against 20 barriers for holes by photoemission on MoS₂ and WS₂ of one or more layers. A change of insulator was 1.31 eV off (root mean square), where 0.5 was allowed and predicting no change gives 1.28. The values were 1.0 eV off, and the worst, one each of TiO₂ and ZnO, 2.5 eV. Three changes of channel on silica were 0.95 eV off, against 0.57. Six conduction edges by internal photoemission were from 0.4 eV too low to 1.4 eV too high. These figures are from before hydrogen was tethered to the anions in the melt. The channel's gap, which the barrier for electrons subtracts, is unchecked, as are the density, the permittivity and the bonds.", "properties": {}}, "caveats": ["By our own rule, a cell is partly crystallised if its cations' strongest Bragg peak is over half a perfect crystal's. Glassy ones have 0.15 to 0.4 of it, and some lie between.", "The hybrid's gaps of these glasses can miss those of real films by about 2 eV either way. Silica's is 9.9 eV against a measured 8.9 (Afanas'ev and Stesmans, 2000)."], "quench_ps": 14.7, "partly_crystallised": false, "density_g_cm3": 4.087, "optical_permittivity_zz": 2.864, "gap_ev": {"r2scan": 3.063, "hse06": 4.238, "dielectric_dependent_pbe0": 5.998, "dielectric_dependent_pbe0_with_vibrations": 5.7}, "cations": {"Ga": {"anions_around": 4.364, "median_bond_angstrom": 1.873}, "Ge": {"anions_around": 4.091, "median_bond_angstrom": 1.747}}, "largest_force_left_ev_angstrom": 0.044, "structure_from_learned_potential": {"lattice_angstrom": [[12.128, 0.0, 0.0], [0.0, 12.128, 0.0], [0.0, 0.0, 12.128]], "sites_fractional": [["O", 0.6204, 0.9058, 0.6566], ["Ga", 0.0403, 0.5896, 0.5377], ["Ge", 0.2173, 0.9481, 0.2643], ["Ga", 0.5121, 0.8662, 0.2015], ["Ge", 0.8083, 0.2518, 0.9342], ["O", 0.4963, 0.2756, 0.8989], ["O", 0.2737, 0.4663, 0.4275], ["O", 0.5391, 0.0487, 0.8201], ["O", 0.7894, 0.7708, 0.5551], ["Ge", 0.327, 0.5125, 0.3034], ["O", 0.6543, 0.2556, 0.438], ["Ge", 0.3819, 0.771, 0.3575], ["O", 0.8375, 0.9976, 0.1645], ["O", 0.349, 0.8769, 0.2505], ["Ge", 0.6663, 0.8308, 0.7657], ["Ga", 0.8249, 0.2379, 0.2037], ["O", 0.0505, 0.7017, 0.4302], ["Ga", 0.165, 0.7959, 0.4872], ["O", 0.6496, 0.256, 0.7562], ["Ge", 0.3502, 0.1767, 0.3257], ["O", 0.8595, 0.3984, 0.4112], ["O", 0.8684, 0.882, 0.3649], ["O", 0.2302, 0.032, 0.8392], ["O", 0.4621, 0.4599, 0.3086], ["O", 0.6841, 0.6068, 0.9648], ["O", 0.5664, 0.4875, 0.7749], ["Ge", 0.687, 0.6625, 0.1006], ["O", 0.3286, 0.35, 0.0204], ["Ge", 0.2459, 0.3487, 0.1372], ["O", 0.2395, 0.4822, 0.1913], ["O", 0.5215, 0.7918, 0.3328], ["O", 0.2141, 0.8013, 0.8275], ["Ge", 0.2204, 0.137, 0.7396], ["O", 0.882, 0.2492, 0.8114], ["O", 0.1349, 0.881, 0.3592], ["O", 0.1242, 0.2843, 0.1108], ["O", 0.9015, 0.378, 0.1991], ["O", 0.1635, 0.7153, 0.0618], ["Ga", 0.708, 0.3956, 0.4595], ["Ge", 0.3087, 0.9158, 0.8188], ["O", 0.6945, 0.4266, 0.2859], ["O", 0.8851, 0.5793, 0.8511], ["Ge", 0.5658, 0.1255, 0.1955], ["Ga", 0.8194, 0.5112, 0.9793], ["Ge", 0.0355, 0.9905, 0.6446], ["O", 0.3271, 0.6543, 0.2939], ["Ga", 0.8616, 0.6626, 0.717], ["Ga", 0.6167, 0.6108, 0.8297], ["Ge", 0.668, 0.1329, 0.5086], ["O", 0.9636, 0.7666, 0.7603], ["O", 0.131, 0.0977, 0.6283], ["O", 0.3564, 0.1479, 0.69], ["O", 0.9824, 0.4593, 0.9866], ["Ga", 0.8105, 0.9089, 0.5082], ["O", 0.6799, 0.2085, 0.1906], ["O", 0.7652, 0.8804, 0.8544], ["Ge", 0.603, 0.3786, 0.691], ["Ga", 0.9151, 0.8878, 0.8469], ["O", 0.7616, 0.1306, 0.6155], ["O", 0.1507, 0.6603, 0.6099], ["O", 0.486, 0.1314, 0.3197], ["O", 0.3284, 0.242, 0.4557], ["Ga", 0.5007, 0.0046, 0.6806], ["Ga", 0.9498, 0.7573, 0.3342], ["O", 0.1505, 0.9555, 0.1382], ["Ga", 0.0842, 0.8329, 0.0882], ["Ga", 0.0794, 0.3138, 0.6935], ["O", 0.3256, 0.2867, 0.2393], ["O", 0.4948, 0.353, 0.6024], ["O", 0.8961, 0.5881, 0.5912], ["O", 0.9281, 0.99, 0.5531], ["O", 0.5313, 0.7742, 0.0782], ["O", 0.0668, 0.4517, 0.4894], ["Ge", 0.2042, 0.3493, 0.4729], ["O", 0.5541, 0.7566, 0.8433], ["Ge", 0.8607, 0.8682, 0.1154], ["Ga", 0.2291, 0.6843, 0.936], ["O", 0.7379, 0.7953, 0.1148], ["O", 0.8862, 0.1648, 0.3183], ["O", 0.5897, 0.9873, 0.174], ["O", 0.7351, 0.3814, 0.6228], ["O", 0.1455, 0.2396, 0.8046], ["Ga", 0.8159, 0.2557, 0.676], ["O", 0.8095, 0.5736, 0.1226], ["Ga", 0.1144, 0.7491, 0.7235], ["Ga", 0.9939, 0.3413, 0.0825], ["O", 0.6706, 0.5393, 0.4823], ["Ga", 0.831, 0.4981, 0.2654], ["O", 0.9933, 0.9937, 0.7824], ["Ga", 0.8384, 0.0248, 0.3143], ["O", 0.3866, 0.9084, 0.701], ["O", 0.3764, 0.6554, 0.9369], ["O", 0.7203, 0.0172, 0.4301], ["O", 0.713, 0.6895, 0.7378], ["Ge", 0.4565, 0.7723, 0.9569], ["O", 0.2486, 0.0792, 0.3123], ["O", 0.8527, 0.6309, 0.3456], ["Ge", 0.0205, 0.5166, 0.8565], ["O", 0.9519, 0.8689, 0.9973], ["O", 0.1185, 0.87, 0.6188], ["O", 0.1261, 0.6128, 0.8485], ["O", 0.025, 0.4456, 0.7364], ["Ge", 0.5899, 0.173, 0.8604], ["O", 0.9558, 0.279, 0.5961], ["O", 0.7522, 0.3825, 0.9553], ["O", 0.5293, 0.1062, 0.5639], ["Ga", 0.7808, 0.6355, 0.4874], ["O", 0.2082, 0.3273, 0.6127], ["O", 0.4722, 0.1726, 0.0954], ["Ga", 0.4205, 0.2263, 0.5801], ["O", 0.3821, 0.8933, 0.9432], ["O", 0.5951, 0.61, 0.1951], ["O", 0.3168, 0.7935, 0.4804], ["Ge", 0.5732, 0.4691, 0.2206], ["O", 0.966, 0.7889, 0.1853], ["Ge", 0.9782, 0.3361, 0.4619], ["Ge", 0.4637, 0.3032, 0.0346], ["O", 0.0973, 0.2733, 0.4015], ["O", 0.5464, 0.4053, 0.0944], ["O", 0.7035, 0.1528, 0.9476], ["O", 0.893, 0.227, 0.0529]]}, "structure_after_r2scan": {"lattice_angstrom": [[11.871, -0.125, 0.045], [-0.125, 12.157, -0.008], [0.045, -0.008, 12.286]], "sites_fractional": [["O", 0.62, 0.9133, 0.6557], ["Ga", 0.0436, 0.5814, 0.5467], ["Ge", 0.2177, 0.9335, 0.2701], ["Ga", 0.5147, 0.8653, 0.1996], ["Ge", 0.7976, 0.2613, 0.9323], ["O", 0.4749, 0.275, 0.9003], ["O", 0.2952, 0.4652, 0.4467], ["O", 0.5335, 0.049, 0.8191], ["O", 0.7996, 0.7677, 0.5515], ["Ge", 0.333, 0.4981, 0.3144], ["O", 0.6585, 0.2547, 0.4381], ["Ge", 0.3888, 0.7602, 0.3526], ["O", 0.8394, 0.9956, 0.1667], ["O", 0.3473, 0.8588, 0.2448], ["Ge", 0.6619, 0.8414, 0.7663], ["Ga", 0.8265, 0.2503, 0.2094], ["O", 0.0506, 0.6903, 0.4388], ["Ga", 0.1688, 0.7822, 0.4942], ["O", 0.6353, 0.2577, 0.7532], ["Ge", 0.34, 0.1604, 0.3306], ["O", 0.8662, 0.3919, 0.4155], ["O", 0.8826, 0.888, 0.3662], ["O", 0.2425, 0.0436, 0.8481], ["O", 0.4557, 0.4234, 0.2867], ["O", 0.6709, 0.6159, 0.9591], ["O", 0.5618, 0.4935, 0.767], ["Ge", 0.6691, 0.6655, 0.0967], ["O", 0.3447, 0.377, 0.0566], ["Ge", 0.2392, 0.3369, 0.1483], ["O", 0.2208, 0.4508, 0.2336], ["O", 0.5302, 0.7933, 0.3288], ["O", 0.2102, 0.8104, 0.8322], ["Ge", 0.2281, 0.1414, 0.7435], ["O", 0.8771, 0.2458, 0.8138], ["O", 0.129, 0.8537, 0.354], ["O", 0.1226, 0.3036, 0.0747], ["O", 0.9093, 0.3911, 0.201], ["O", 0.1658, 0.7201, 0.0616], ["Ga", 0.7146, 0.3946, 0.4618], ["Ge", 0.3115, 0.9229, 0.8254], ["O", 0.7014, 0.4283, 0.2845], ["O", 0.8725, 0.5846, 0.8357], ["Ge", 0.5627, 0.1263, 0.1935], ["Ga", 0.8059, 0.522, 0.9682], ["Ge", 0.0437, 0.9887, 0.6477], ["O", 0.3469, 0.6369, 0.2906], ["Ga", 0.8537, 0.6756, 0.7011], ["Ga", 0.6079, 0.6187, 0.8226], ["Ge", 0.6721, 0.1322, 0.5067], ["O", 0.9595, 0.7731, 0.7563], ["O", 0.1437, 0.0949, 0.6323], ["O", 0.3667, 0.1511, 0.6896], ["O", 0.97, 0.475, 0.9794], ["Ga", 0.8187, 0.9084, 0.5056], ["O", 0.6815, 0.2066, 0.2011], ["O", 0.7632, 0.8899, 0.8545], ["Ge", 0.6007, 0.3827, 0.6883], ["Ga", 0.9164, 0.8907, 0.8493], ["O", 0.7599, 0.1321, 0.6173], ["O", 0.1545, 0.6607, 0.6157], ["O", 0.4816, 0.1292, 0.316], ["O", 0.3313, 0.242, 0.4508], ["Ga", 0.4973, 0.0109, 0.678], ["Ga", 0.9737, 0.768, 0.3354], ["O", 0.1528, 0.9567, 0.1471], ["Ga", 0.0851, 0.8368, 0.0862], ["Ga", 0.0845, 0.3159, 0.698], ["O", 0.2755, 0.2229, 0.2236], ["O", 0.4961, 0.3567, 0.5943], ["O", 0.8945, 0.5839, 0.5902], ["O", 0.9316, 0.9922, 0.5617], ["O", 0.5304, 0.7684, 0.0778], ["O", 0.0763, 0.4464, 0.4975], ["Ge", 0.2112, 0.3498, 0.4808], ["O", 0.5482, 0.7653, 0.8424], ["Ge", 0.8592, 0.8657, 0.1195], ["Ga", 0.2236, 0.6889, 0.933], ["O", 0.7324, 0.7935, 0.1243], ["O", 0.8928, 0.1695, 0.3139], ["O", 0.5835, 0.9894, 0.1629], ["O", 0.7374, 0.3819, 0.6244], ["O", 0.1492, 0.2412, 0.807], ["Ga", 0.8155, 0.2567, 0.6787], ["O", 0.7958, 0.5767, 0.1129], ["Ga", 0.1141, 0.7521, 0.7262], ["Ga", 0.9879, 0.359, 0.0747], ["O", 0.6744, 0.5374, 0.4782], ["Ga", 0.832, 0.5128, 0.2524], ["O", 0.0062, 0.9914, 0.7858], ["Ga", 0.8443, 0.0283, 0.3126], ["O", 0.3829, 0.9102, 0.704], ["O", 0.3727, 0.6566, 0.9333], ["O", 0.7276, 0.0174, 0.4303], ["O", 0.7049, 0.7015, 0.7335], ["Ge", 0.4537, 0.7741, 0.9575], ["O", 0.2602, 0.0414, 0.3544], ["O", 0.8597, 0.6365, 0.3381], ["Ge", 0.0082, 0.5247, 0.8478], ["O", 0.95, 0.869, 0.9987], ["O", 0.124, 0.868, 0.6172], ["O", 0.1165, 0.6237, 0.8449], ["O", 0.0299, 0.4491, 0.7339], ["Ge", 0.5744, 0.1782, 0.8593], ["O", 0.9602, 0.2763, 0.6022], ["O", 0.7437, 0.393, 0.9303], ["O", 0.5286, 0.1043, 0.5567], ["Ga", 0.79, 0.6335, 0.4777], ["O", 0.2176, 0.3239, 0.618], ["O", 0.4706, 0.1766, 0.096], ["Ga", 0.4251, 0.2267, 0.5734], ["O", 0.3818, 0.8957, 0.9498], ["O", 0.5822, 0.6016, 0.193], ["O", 0.3217, 0.783, 0.4736], ["Ge", 0.5782, 0.4589, 0.2149], ["O", 0.968, 0.7884, 0.1842], ["Ge", 0.9826, 0.3307, 0.4677], ["Ge", 0.469, 0.3072, 0.0378], ["O", 0.1042, 0.27, 0.4095], ["O", 0.5757, 0.3951, 0.0875], ["O", 0.686, 0.1664, 0.9513], ["O", 0.88, 0.2461, 0.0525]]}, "run_times": ["r²SCAN and HSE06 on the channel in our DFT code, 2 runs (3 to 12 atoms): 24 to 45 s each on 16 vCPUs (AMD EPYC, Intel Xeon).", "melt, quench and vibrations of the glass with PET-MAD, 6 runs (121 atoms): 2,580 to 3,208 s each on 4 vCPUs (AMD EPYC).", "r²SCAN relaxation of the glass in our DFT code, 6 runs (121 atoms): 182 to 1,149 s each on 16 vCPUs (AMD EPYC, Intel Xeon).", "levels of the glass in our DFT code, once with HSE06 and twice with dielectric-dependent PBE0, 6 runs (121 atoms): 630 to 1,525 s each on 16 vCPUs (AMD EPYC, Intel Xeon).", "melt and quench of the film with PET-MAD, 16 runs (155 atoms): 2,557 to 3,363 s each on 4 vCPUs (AMD EPYC).", "relaxation of the sheet on the film with PET-MAD and D3, 16 runs (191 atoms): 334 to 988 s each on 4 vCPUs (AMD EPYC).", "r²SCAN+rVV10 relaxation of the stack in our DFT code, 16 runs (191 atoms): 135 to 217 s each on 16 vCPUs (AMD EPYC, Intel Xeon)."]}